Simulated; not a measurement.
{"formula": "RbCrSbCl6", "space_group": "C2", "property": "magnetic ground state among collinear orders", "method": {"name": "r²SCAN+U+rVV10 (U = 1 eV on Cr)", "program": "dft", "known_error": "On oxides and halides with a U in our tests, it told rightly whether a magnet has a net moment or is an antiferromagnet in 158 of 184, missed measured ordered moments by 0.3 μB on average, and gave an order to 10 of 11 that really have none. Its competing phases and elements may have used any of our builds. Put on one zero, their energies agreed within 0.13 meV per atom in nine of ten, but about one magnetic run in fifty ended in another state."}, "notes": ["The moments are spins alone, and a site's is that within a sphere whose radius is about 0.4 of its atom's shortest bond.", "The values with spin–orbit coupling rest on a further run, with no atom moved and the spins started along c. All the others leave it out.", "In our tests on five chlorides and bromides, the gap in r²SCAN with a U was up to 1.5 eV too narrow."], "caution": "Some of these results are doubtful; see the notes after them.", "structure": {"cell": {"a": 6.812, "b": 11.769, "c": 6.91, "beta": 91.81}, "sites": [["Rb", "2a", 0, 0, 0], ["Cr", "2b", 0, 0.6733, 0.5], ["Sb", "2b", 0, 0.3402, 0.5], ["Cl", "4c", 0.1167, 0.5307, 0.7215], ["Cl", "4c", 0.1683, 0.2006, 0.7281], ["Cl", "4c", 0.1677, 0.8179, 0.6953]], "relaxed_in": "r²SCAN+U+rVV10 (U = 1 eV on Cr)", "starting_structure": "a calculated one from the Alexandria database"}, "values": {"magnetic_order": "antiferromagnetic", "kind_of_order_is_decided_in_this_method": true, "net_moment_μB_per_formula_unit": 0.0, "site_moments_μB": {"Cr": [3.44, -3.44]}, "with_spin_orbit": {"sizes_of_spin_moments_μB": {"Cr": 3.44}}, "without_it_on_the_same_k_points": {"sizes_of_spin_moments_μB": {"Cr": 3.44}}, "list_of_orders": [{"order": "the ground state's order (spins opposed in 2/3 of the Cr–Cr pairs at 6.80 Å and none at 6.91 Å)", "energy_meV_per_magnetic_atom": -0.5}, {"order": "spins opposed in 2/3 of the Cr–Cr pairs at 6.80 Å and all at 6.91 Å", "energy_meV_per_magnetic_atom": -0.5}, {"order": "spins opposed in none of the Cr–Cr pairs at 6.80 Å and all at 6.91 Å", "energy_meV_per_magnetic_atom": 0.0}, {"order": "parallel spins", "energy_meV_per_magnetic_atom": 0}]}, "ground_state": {"method": "r²SCAN+U+rVV10", "program": "dft", "energy_above_hull_meV_per_atom": 91}, "notes_on_the_results": {"notes": ["By their coarse meshes of k-points, the list's energies can be several meV off.", "The lowest orders that were compared lie within 1 meV per magnetic atom of each other, so in this method the crystal would order only below about 10 K, if at all, unless other pairs of spins couple more strongly.", "Spins are opposed in 2/3 of the Cr–Cr pairs at 6.80 Å and in none at 6.91 Å. The spins form alternating (110) layers, 5.9 Å apart. With its spins parallel, the net moment is 4.00 μB per formula unit, which counts the spin outside the spheres too.", "This is the lowest state found from six collinear starts. The list's distances and energies, per Cr, are from rougher runs with fewer k-points, on the structure relaxed from parallel spins. With the full k-points, and relaxed only where that promised a gain, this state lies 0.5 meV per Cr below parallel spins. Relaxing this order promised next to no gain, so its structure is the one to which the parallel start relaxed.", "The electrons with a U may settle in several states, and this is the lowest that a search found in this cell."]}}